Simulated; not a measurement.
{"formula": "C24H20I8N2", "space_group": "P-1", "property": "orbital make-up of the electronic states", "method": {"name": "r²SCAN+rVV10, with Löwdin's projections of the states", "program": "our DFT code", "known_error": "In our tests on 61 crystals, our DFT code and VASP agreed within 0.05 eV on a centre and 1 point on a share nine times in ten, but another choice of orbitals often changes a share by 10 to 60% of itself, and typically moves a centre by 0.1 eV, or by 0.3 for an early metal's d and 0.7 for a metal's p."}, "notes": ["Our DFT code projects the states on free atoms' orbitals, made orthogonal by Löwdin's method, and our own script averages over energy, so counts and shares are approximate.", "A shell's centre is the mean energy of the middle 80% of its filled states, over all its element's atoms, and its marks are the means around their 10% and 90% points. Its count includes its share of the bonds, so a formally empty shell has one too.", "What a shell has below the lowest energy that is counted, as in the 2s bands of N, O and F, is left out, so its count can be short.", "Energies are from the valence-band top, and states are counted down to −12 eV. A shell may have gaps between its marks, so its centre is a mean and needn't be a level. Weight in a distant band can pull a mark far out, and the centre too.", "The shares of the highest filled and the lowest empty state are means over any states that are degenerate with them. Those within 0.3 eV can differ, since a flatter band nearby can outweigh that state.", "The rest of the states lies in shells that aren't named, such as most elements' outer s, or in no orbital, as between the atoms.", "These states are calculated without spin–orbit coupling, which would split I 5p.", "The remaining notes are on the crystal's structure and ground state.", "With spin–orbit coupling a gap in r²SCAN+rVV10 is usually too narrow, so it needn't be nearer the real one than the gap without."], "caution": "The crystal's structure or ground state is in some doubt; see the notes after the results.", "structure": {"cell": {"a": 6.888, "b": 8.492, "c": 15.278, "alpha": 73.69, "beta": 82.41, "gamma": 64.26}, "sites": [["C", "2i", 0.0072, 0.4445, 0.0471], ["C", "2i", 0.0207, 0.1273, 0.318], ["C", "2i", 0.0077, 0.7893, 0.5334], ["C", "2i", 0.0756, 0.2504, 0.5317], ["C", "2i", 0.1075, 0.1756, 0.387], ["C", "2i", 0.0561, 0.5823, 0.7921], ["C", "2i", 0.0675, 0.4763, 0.8793], ["C", "2i", 0.1043, 0.1553, 0.155], ["C", "2i", 0.0967, 0.2561, 0.0665], ["C", "2i", 0.2765, 0.2554, 0.5159], ["C", "2i", 0.3078, 0.1828, 0.3723], ["C", "2i", 0.3921, 0.2231, 0.4363], ["H", "2i", -0.017, 0.2796, 0.5928], ["H", "2i", 0.1153, 0.9864, 0.3162], ["H", "2i", 0.1468, 0.8528, 0.667], ["H", "2i", 0.1651, 0.7918, 0.5212], ["H", "2i", 0.1112, 0.5267, 0.7332], ["H", "2i", 0.1362, 0.3319, 0.8873], ["H", "2i", 0.1711, 0.0093, 0.1728], ["H", "2i", 0.162, 0.1829, 0.0142], ["H", "2i", 0.3986, 0.1586, 0.31], ["H", "2i", 0.4531, 0.77, 0.5762], ["N", "2i", 0.0268, 0.2366, 0.224], ["I", "2i", 0.3535, 0.586, 0.2281], ["I", "2i", 0.3202, 0.9764, 0.8427], ["I", "2i", 0.3478, 0.7704, 0.032], ["I", "2i", 0.4126, 0.3092, 0.6136]], "relaxed_in": "r²SCAN+rVV10", "starting_structure": "a measured one from the Crystallography Open Database"}, "values": {"filled_shells": {"C 2p": {"electrons_per_atom": 2.7, "centre_eV": -5.44, "lower_mark_eV": -9.6, "upper_mark_eV": -1.8}, "H 1s": {"electrons_per_atom": 0.7, "centre_eV": -6.39, "lower_mark_eV": -10.0, "upper_mark_eV": -3.8}, "N 2p": {"electrons_per_atom": 2.6, "centre_eV": -6.57, "lower_mark_eV": -9.4, "upper_mark_eV": -2.9}, "I 5p": {"electrons_per_atom": 5.1, "centre_eV": -1.4, "lower_mark_eV": -3.7, "upper_mark_eV": -0.2}}, "shares_within_0.3_eV_of_the_valence_band_top_percent": {"I 5p": 94, "C 2p": 4, "the rest": 1}, "shares_within_0.3_eV_of_the_conduction_band_bottom_percent": {"C 2p": 70, "N 2p": 22, "I 5p": 4, "H 1s": 2, "the rest": 3}, "shares_of_the_highest_filled_state_percent": {"I 5p": 95, "C 2p": 4, "the rest": 1}, "shares_of_the_lowest_empty_state_percent": {"C 2p": 71, "N 2p": 23, "H 1s": 2, "I 5p": 1, "the rest": 3}}, "ground_state": {"method": "r²SCAN+rVV10", "program": "our DFT code", "energy_above_hull_meV_per_atom": 180, "magnetic_order": "none"}, "notes_on_the_results": {"notes": ["The remaining notes are on the crystal's structure and ground state.", "The ground state's band edges weren't searched for again with spin–orbit coupling, so its gap with that may be too wide.", "In our tests on crystals of molecules, so narrow a gap in r²SCAN+rVV10 was typically 25 to 40% narrower than HSE06's, which may itself be too narrow."]}, "run_times": {"this_property": ["Our DFT code, r²SCAN+rVV10 single point with density of states (54 atoms, 48 k-points, 288-point k-mesh for the density of states): 4.0 min on 16 vCPUs (Intel Xeon)."]}}